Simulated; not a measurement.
{"step": "AlCl2I* → AlClI* + Cl*", "face": "θ-CuAl₂(101)", "about": "Part of a network of reactions for the thermal atomic layer deposition of CuAl2 on itself. The slab was cut from the crystal at rev-vdW-DF2's lattice (a = 6.044, c = 4.870 Å), and is 6.3 Å thick, with its lowest 42% of atoms held and Al and Cu outermost. In rev-vdW-DF2 its surface energy is 20% above that of the lowest face that was tried, (001), at chemical potentials midway between those of the film's equilibria with its two neighbouring solids. In rev-vdW-DF2's tests of this slab with Cl, CO and an adatom, a finer k-mesh than the energies' moved an energy of adsorption by up to 0.03 eV (2.5%), a wider cell (where the site was the same) by 0.01 eV (1.1%), and more held layers by 0.11 eV (10.4%), where the percentages are of those energies' mean size. By rev-vdW-DF2's static energies this ending would take up more Al even at the film's Al-poor limit, so a lone fragment here binds to a face that would probably be partly covered. The film is taken to be this form of the crystal, though it may grow in another, or be amorphous.", "method": "Plane-wave PAW DFT in our DFT code. rev-vdW-DF2 made the structures and vibrations, from starts that learned potentials proposed, and r²SCAN+rVV10, optB88-vdW and RPBE are single points on those structures. optB88-vdW is close kin to rev-vdW-DF2, so their agreement shows little, and RPBE has no dispersion, so it binds large fragments too weakly. A star marks what is adsorbed. Each fragment is alone in its cell on a clean face, where a film that grows is crowded and rough. Energies are electronic, with no zero-point energy unless they say so. The slab is Al48Cu24, with its lowest 30 atoms held, in a cell of 1.41 nm² by 22.5 Å, with a dipole correction. Its k-mesh is 2×2 shifted for structures and 3×3 shifted for energies, which are extrapolated from a Gaussian smearing of 0.2 eV. Each energy had a search for lower electronic states. rev-vdW-DF2's also tested for a magnet, and the other methods have spin only where it found one. Wavenumbers are with the slab held still, so by the reduced mass the stretch of a bond to one of its atoms is too low, by up to about half where that atom is much the lighter. Reactants and products are each at their lowest found, and apart, from runs that aren't among those timed here. Free molecules and solids were relaxed in rev-vdW-DF2 too, in cells and meshes of their own, and each method has one cutoff for them and the slab. Atoms count as bonded within 1.22 times the sum of their covalent radii plus 0.1 Å, and hollows of different stacking aren't told apart.", "search": "The learned potential PET-MAD began 18 scans and 40 guesses with the bonds half made, and refined the lowest, which it also tried at 24 other places. Another learned potential climbed from 32 copies of the lowest tops. DFT tried 3 of the lowest paths, and a lower one may exist. Moves between sites and conformers are taken to be faster than the step. One calculator jumped between all these structures, which is the likely cause of any warning on its trajectory's energy.", "known_errors": ["Against 15 barriers of small molecules on Ru, Rh, Ir and NiAl, derived from measurements (three are those of functionals that match molecular beams, one of them RPBE), the mean absolute error was 0.41 eV (46% of the mean size) in rev-vdW-DF2, 0.50 (55%) in r²SCAN+rVV10, 0.35 (39%) in optB88-vdW and 0.16 (18%) in RPBE. On average rev-vdW-DF2 put the 7 from the gas 0.56 eV (77%) too low, the 5 splittings on the surface 0.29 eV (31%) too low and the 3 recombinations 0.28 eV (22%) too high. In rev-vdW-DF2, 29 differences between them of over 0.2 eV (0.87 on average) were 58% off, and 86% had the right sign. So rev-vdW-DF2 missed our pass mark (0.2 eV and 25%, with differences under 50% off and 85% right in sign). RPBE met it. Trends between faces are barely tested. No measured case had a halogen, a precursor or a large ligand, or was on Mo or a silicide.", "In all 26 whole reactions that were checked against tabulated enthalpies (of metal halides, carbonyls and RuO₄), all four methods put the way from the gaseous precursor to the film too far uphill, by a mean 1.6 to 1.9 eV a molecule (47% to 57% of the mean size). Their spread doesn't show this error, and how it's shared among the steps is unknown.", "A random 162 steps were searched again on PET-MAD alone, about three times as hard and from another seed. In rev-vdW-DF2 its top was over 0.1 eV lower (about 14% of a typical barrier) in 24, and that much higher in 11. Only 10 of the lower ones were converged saddles that lead to the products, and those were at most 0.5 eV lower.", "As a test of the program alone, VASP made r²SCAN+rVV10 single points on the same structures for 1099 steps of smaller fragments without spin. Its barriers differed from our DFT code's by a mean 0.004 eV (0.6% of their mean size), and by at most 0.03."], "outcome": "The top is a saddle that was converged on DFT's forces, with a negative curvature along its mode. DFT relaxations from its two sides gave the structures before and after it. Those could stop at 0.05 eV/Å, so either may be a shelf and no true minimum.", "top_above_the_reactants_eV": {"rev-vdW-DF2": 0.08, "r²SCAN+rVV10": 0.08, "optB88-vdW": 0.07, "RPBE": 0.08, "range": "0.01 eV, of values near zero (0.01 eV without RPBE)"}, "top_above_the_free_molecule_eV": {"rev-vdW-DF2": -1.62, "r²SCAN+rVV10": -1.83, "optB88-vdW": -1.66, "RPBE": -0.75, "range": "1.08 eV, 74% of their mean size (0.21 eV without RPBE)", "signs": "agree"}, "reaction_energy_eV": {"rev-vdW-DF2": 0.01, "r²SCAN+rVV10": -0.04, "optB88-vdW": 0.03, "RPBE": -0.02, "range": "0.07 eV, of values near zero (0.07 eV without RPBE)", "signs": "too near zero to tell"}, "rates": {"about": "By transition-state theory, at kT/h over the highest in free energy of the top and the two sides, with no tunnelling, diffusion or count of equivalent paths. Where two fragments meet, a constant is per site, and is to be multiplied by both coverages. The adsorbate's atoms vibrate harmonically on a rigid slab, with imaginary modes and those under 50 cm⁻¹ raised to that, which understates the entropy of what is loosely bound.", "°C": [200, 300, 400], "forward": {"rev-vdW-DF2_zero_point_change_to_the_top_eV": -0.01, "rev-vdW-DF2_prefactor_over_the_top_at_300_°C_per_s": "4.9e+12", "log10_rate_constant_per_s": {"rev-vdW-DF2": [11.9, 12.0, 12.1], "r²SCAN+rVV10": [11.9, 12.1, 12.2], "optB88-vdW": [12.1, 12.2, 12.3], "RPBE": [11.9, 12.1, 12.2], "range": [0.2, 0.2, 0.2], "range_without_RPBE": [0.2, 0.2, 0.2]}}, "backward": {"rev-vdW-DF2_zero_point_change_to_the_top_eV": 0.0, "rev-vdW-DF2_prefactor_over_the_top_at_300_°C_per_s": "3.0e+12", "log10_rate_constant_per_s": {"rev-vdW-DF2": [11.8, 11.9, 12.0], "r²SCAN+rVV10": [11.2, 11.4, 11.6], "optB88-vdW": [12.1, 12.2, 12.2], "RPBE": [11.5, 11.6, 11.8], "range": [0.9, 0.8, 0.6], "range_without_RPBE": [0.9, 0.8, 0.6]}}, "from_the_gas": {"about": "Of an ideal gas that is trapped at every collision, and then either leaves or takes this step, on 15 sites a nm².", "collisions_per_site_and_s_at_10_Pa": [5400.0, 4900.0, 4500.0], "log10_chance_per_collision": {"rev-vdW-DF2": [0.0, 0.0, 0.0], "r²SCAN+rVV10": [0.0, 0.0, 0.0], "optB88-vdW": [0.0, 0.0, 0.0], "RPBE": [0.0, 0.0, 0.0], "range": [0.0, 0.0, 0.0], "range_without_RPBE": [0.0, 0.0, 0.0]}}}, "in_rev-vdW-DF2": {"apart": {"AlCl2I*": "Al to 1 Al and 1 Cu; Cl to 1 Al; I to 1 Al", "AlClI*": "Al to 1 Al and 1 Cu; I to 1 Al", "Cl*": "Cl to 1 Al and 1 Cu"}, "along_the_path": {"before": {"eV_against_the_top_on_the_structures_mesh": -0.09, "parting_Al1–Cl3_Å": 2.39, "bonded": "Al to 1 Al and 1 Cu; Cl to 1 Al; I to 1 Al"}, "top": {"eV_against_the_top_on_the_structures_mesh": 0.0, "parting_Al1–Cl3_Å": 3.05, "bonded": "Al to 1 Al and 1 Cu; Cl to 1 Al"}, "after": {"eV_against_the_top_on_the_structures_mesh": -0.13, "parting_Al1–Cl3_Å": 4.22, "bonded": "Al to 1 Al and 1 Cu; Cl to 1 Al and 1 Cu; I to 1 Al"}}, "at_the_top": {"bonds_to_the_slab_Å": {"Al1–Cu(s)": [2.32], "Al1–Al(s)": [3.03], "Cl3–Al(s)": [2.19]}, "own_bonds_Å": {"Al1–Cl2": 2.12, "Al1–I4": 2.59}, "bader_charge_e": -0.42, "bader_charges_e": {"Al1": 1.87, "Cl2": -0.81, "Cl3": -0.81, "I4": -0.67}, "work_function_eV": {"clean": 4.6, "with_it": 5.09}, "d_band_centre_of_the_bonded_atoms_when_clean_eV": -3.3, "largest_move_of_a_slab_atom_Å": 0.15, "wavenumbers_cm-1": "83i 16 20 39 49 63 80 105 161 283 306 510", "structure_Å": "Al1 0.00 0.00 1.90; Cl2 0.95 1.09 3.45; Cl3 2.13 -2.18 2.07; I4 -2.08 -1.33 2.71; Cu(s) 0.26 0.00 -0.40; Al(s) -1.13 2.04 -0.03; Al(s) 1.88 -1.75 -0.07"}}, "notes": ["No barrier was sought between the gas and its adsorbed state."], "run_times": ["a search for a fragment's poses with the learned potential PET-MAD (76 atoms): 409 s on 16 vCPUs (Intel Xeon).", "a search for a step's saddles with the learned potential PET-MAD (76 atoms): 364 s on 16 vCPUs (Intel Xeon).", "rev-vdW-DF2 search for a saddle and its ends in our DFT code, with the learned potential PET-MAD choosing the steps, 2 runs (76 atoms): 345 to 387 s each on 16 vCPUs (AMD EPYC, Intel Xeon).", "rev-vdW-DF2 relaxation of a slab in our DFT code (72 atoms): 53 s on 16 vCPUs (Intel Xeon).", "rev-vdW-DF2 single point on a slab in our DFT code, with a search for lower electronic states, 3 runs (72 to 76 atoms): 18 to 276 s each on 16 vCPUs (AMD EPYC, Intel Xeon).", "r²SCAN+rVV10 single point on a slab in our DFT code, with a search for lower electronic states, 2 runs (72 to 76 atoms): 152 to 214 s each on 16 vCPUs (Intel Xeon).", "optB88-vdW single point on a slab in our DFT code, with a search for lower electronic states, 2 runs (72 to 76 atoms): 28 to 39 s each on 16 vCPUs (AMD EPYC).", "RPBE single point on a slab in our DFT code, with a search for lower electronic states, 2 runs (72 to 76 atoms): 21 to 32 s each on 16 vCPUs (AMD EPYC).", "searches for saddles and their ends with a learned potential, and not DFT (76 atoms): 11 s on one shared H100.", "rev-vdW-DF2 force constants of an adsorbate by finite differences in our DFT code (76 atoms): 336 s on 16 vCPUs (AMD EPYC)."]}